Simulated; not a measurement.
{"formula": "Ba3CaMo2O9", "space_group": "C2", "property": "band gap", "method": {"name": "HSE06, without phonons or spin–orbit coupling", "program": "dft", "known_error": "In our one test on a magnet of a 4d or 5d metal HSE06's gap was about 2 eV wider than the measured one, and in 44 magnetic insulators of 3d metals it missed by 0.7 eV on average."}, "notes": ["Those differ slightly, which adds to the error of any difference between the runs, and can by itself fail a check.", "Whether the gap is direct is judged in the zone of the magnetic cell, which is twice as large as the crystal's primitive cell and folds its bands.", "An atomic sphere holds only a third to three quarters of a 4d or 5d ion's spin.", "The remaining notes are on the crystal's structure and ground state.", "The gap in r²SCAN+U may be too narrow, but a U on Mo or W can also open a gap in a crystal that is really a metal.", "r²SCAN+U can choose the wrong magnetic order, or give one to a crystal that really has none.", "A U can give moments to a compound with one d electron that really has none, as it does the metal SrVO₃, and VO₂, whose ions really pair.", "With a U, an order of the d orbitals can distort a crystal far more than it really does."], "caution": "Some of these results are doubtful; see the notes after them.", "structure": {"cell": {"a": 10.27, "b": 5.846, "c": 7.241, "beta": 90.74}, "sites": [["Ba", "2a", 0, 0, 0], ["Ba", "4c", 0.1671, 0.4936, 0.3319], ["Ca", "2b", 0, 0.996, 0.5], ["Mo", "4c", 0.1653, 0.4944, 0.8327], ["O", "2a", 0, 0.5008, 0], ["O", "4c", 0.0874, 0.263, 0.6848], ["O", "4c", 0.0919, 0.7333, 0.6954], ["O", "4c", 0.1796, 0.9895, 0.3193], ["O", "4c", 0.2452, 0.2808, 0.0043]], "relaxed_in": "r²SCAN+U (U = 2.7 eV on Mo)", "starting_structure": "a calculated one from the Alexandria database"}, "values": {"band_gap_eV": 1.34, "gap_type": "indirect", "least_direct_gap_eV": 1.37, "sizes_of_the_largest_moments_within_atomic_spheres_μB": {"Mo": 0.46}}, "ground_state": {"method": "r²SCAN+U", "program": "dft", "energy_above_hull_meV_per_atom": 10, "band_gap_eV": 0.99, "magnetic_order": "antiferromagnetic"}, "notes_on_the_results": {"notes": ["HSE06 can hold up moments and open a false gap in a compound of a 4d or 5d metal that is really a metal, as many ruthenates and molybdates are.", "The remaining notes are on the crystal's structure and ground state.", "The crystal's relaxation began in space group P-3m1 with 15 atoms in the primitive cell, and didn't keep that symmetry."]}, "run_times": {"this_property": ["HSE06 single point with band energies (30 atoms, 18 k-points, bands at 8 k-points, spin-polarised): 5.8 min on 16 vCPUs (AMD EPYC).", "PBEsol+U single point, 2 runs (30 atoms, 8 k-points, spin-polarised): 19 to 25 s each on 4 vCPUs (AMD EPYC).", "PBEsol+U search for the lowest filling of the orbitals (30 atoms, 8 k-points, spin-polarised, light settings): 3.2 min on 4 vCPUs (AMD EPYC).", "HSE06 single point with band energies (30 atoms, 18 k-points, bands at 8 k-points, spin-polarised): 12 min on 16 vCPUs (AMD EPYC).", "Together these used 5.0 vCPU-hours."]}}